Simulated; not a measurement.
{"formula": "AlN", "space_group": "P6_3mc", "property": "point defect", "of": {"defect": "S on N's site"}, "method": {"name": "r²SCAN supercell at one k-point, searched from several starting structures in PBEsol, corrected for its size, and set against HSE06's band edges, with the energies of the states that are stable or nearly so from a larger supercell of 156 atoms", "program": "VASP 6.6.1, with our DFT code for the band edges and the permittivity, and pydefect 0.10.1 for the correction", "known_error": "Twenty donors' levels were 0.15 eV from measured ones on average, but the seven deeper than 0.1 eV were 0.4 off and the worst 1.4; formation energies were 0.5 eV off for Schottky and Frenkel pairs, nearly all in halides, and a like calculation of neutral oxygen vacancies was 0.8 eV off; those tests had no larger supercell."}, "notes": ["Charges from +1 to −1 were calculated, in a supercell of 64 atoms whose images lie 9.6 Å apart. There, at one mean-value k-point, away from Γ, VASP relaxed ten defect structures with PBEsol, and then, with r²SCAN, the best at each charge that the defect held. A relaxation stops, often at its first step in the second functional, once it is predicted to gain under 4 meV more in the first or 8 meV in the second, and that gain is counted. One that runs out of steps may have up to 50 meV left. The size correction (after Kumagai and Oba) uses a static permittivity of 7.7 to 9.1 by axis.", "The remaining notes are on the crystal's structure and ground state.", "The gap in r²SCAN is typically 20 to 30% too narrow, by our tests."], "caution": "Some of these results are doubtful; see the notes after them.", "structure": {"cell": {"a": 3.107, "c": 4.979}, "sites": [["Al", "2b", "1/3", "2/3", 0], ["N", "2b", "1/3", "2/3", 0.3816]], "relaxed_in": "r²SCAN", "starting_structure": "a measured one from the Crystallography Open Database"}, "values": {"host_band_gap_eV": 5.6, "stable_charges": [1, 0], "further_charges_may_be_stable": true, "transition_levels": [{"charges": "+1/0", "above_valence_band_eV": null, "below_conduction_band_eV": null}], "formation_energy_with_fermi_level_at_valence_band_top_eV": {"+1": -1.67, "0": null}, "formation_energy_with_fermi_level_in_mid_gap_eV": 1.13, "growth_for_these_energies": {"favours_the_defect": "most", "chemical_potentials_from_elements_at_0_K_eV": {"S": -2.07, "N": -3.26}, "in_equilibrium_with": ["elemental Al", "solid Al₂S₃ from the Materials Project"]}}, "ground_state": {"method": "r²SCAN", "program": "our DFT code", "energy_above_hull_meV_per_atom": 0, "magnetic_order": "none"}, "notes_on_the_results": {"notes": ["Aligned by the mean electrostatic potential, HSE06's valence-band top lies 0.67 eV below r²SCAN's, and its conduction-band bottom 0.02 eV above r²SCAN's, whose gap is 4.91 eV with the supercell's settings. Unless it is said below, a deep level stays put while those edges move, so its depth changes by that edge's shift.", "With r²SCAN, VASP also relaxed the states that are stable or nearly so in a larger supercell, of 156 atoms whose images lie 12.3 Å apart, and corrected them likewise. That changed their energies by −0.09 eV at +1 and +0.07 eV at −1. The results include those changes, while the structures and any other state's energy are the first cell's. Counting from the valence-band top, the first cell alone gave (+1/−1) unsettled at 5.53 eV.", "The level (+1/0) isn't settled: at a charge of 0, the search for a trapped electron found only one that has at most a quarter of its orbital on any one atom, and whose depth this method can't give. Such a carrier can still be a small polaron that one atom shares with its neighbours. By r²SCAN or r²SCAN+rVV10, with the self-interaction taken out, most that we examined had over two thirds of their orbital on seven atoms. It isn't known whether the defect can turn negative.", "At a charge of +1, it has 4 Al at 2.20 to 2.25 Å, where N had 4 Al at 1.89 Å.", "These further numbers aren't settled. A state at a charge of 0 isn't counted, since a carrier might trap itself more deeply. If it is counted, then by r²SCAN's own states, at +1, 0 and −1, (+1/0) lies 0.24 eV below the conduction-band bottom. At a charge of 0 the search for a trapped electron found one that is bound by 0.75 eV, but only 17% of it lies on its leading atom. The distortion that traps the electron costs 1.51 eV, so that its light would peak at 3.34 eV.", "These numbers aren't settled, and are only for information. With the Fermi level at the valence-band top, the formation energy came out at 3.86 eV or less at a charge of 0. A bound isn't a run's energy, but that of the next charge with a weakly bound carrier added.", "With the Fermi level at the valence-band top, the formation energy is 9.55 eV at a charge of −1. By these runs that charge is never stable, and in a larger cell the defect may not keep it.", "N₂ is taken as no richer than at 1000 K and 1 bar, and all else is at 0 K. With the Fermi level less than 1.67 eV above the valence-band top its energy is below zero, so it would form until it had pushed the Fermi level back.", "Only the nearest neighbours are listed, so longer bonds may be left out. HSE06 often makes so wide a gap too narrow, by a few tenths of an eV or, in the widest, by over 2 eV, so levels may lie further from one edge or both than is given, and one just inside the true gap may be missed. The edges' error also passes into the formation energies of charged states, and of those with a shallow or localised carrier.", "The remaining notes are on the crystal's structure and ground state.", "Only estimates put some other structures of this formula higher, so one may still be lower. They rest partly on a stored DFT result in our DFT code's r²SCAN, and partly on structures that a learned potential relaxed, and DFT didn't."]}, "run_times": {"this_property": ["Our DFT code, r²SCAN single point (4 atoms, 320 k-points): 4 s on 4 vCPUs (AMD EPYC).", "Our DFT code, HSE06 single point (4 atoms, 144 k-points): 3 s on 16 vCPUs (AMD EPYC).", "Our DFT code, r²SCAN single point with band energies (4 atoms, 600 k-points, bands at 4 k-points): 4 s on 4 vCPUs (AMD EPYC).", "Our DFT code, r²SCAN DFPT Γ-point phonons, permittivity and Born charges with their ground state (4 atoms, 320 k-points, 320-point k-mesh for the density and further k-points of its own for the field's response): 8 s on 4 vCPUs (Intel Xeon).", "pydefect, finite-size charge corrections, 14 runs: 2 s each on 4 vCPUs (Intel Xeon), summing to 28 s.", "Its runs, timed or not, include those on the perfect crystal, and any on an element, but not those behind its hull of competing phases."]}}